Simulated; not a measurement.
{"material": "amorphous Sr₀.₆Ti₀.₄O₁.₄ on 4H-SiC", "family": "amorphous insulators on GaN and silicon carbide", "design": {"channel": "4H-SiC", "host": "Sr", "guest": "Ti", "share": 0.4, "nitrogen": 0}, "what": "one periodic stack of amorphous Sr₀.₆Ti₀.₄O₁.₄ and 4H-SiC(0001), with two interfaces", "formula": "Sr24Ti16C120H24O68Si120", "method": "Quenched from the melt with the learned potential PET-MAD, and partly relaxed in r²SCAN with the channel's inner planes held. The barriers use this stack's line-up, HSE06 edges for the channel, and dielectric-dependent PBE0 edges for the vibrating glass. The channel is two mirrored halves, whose backs are capped with hydrogen and face each other across a gap.", "check_against_measurements": {"summary": "Barriers for holes were compared with 18 photoemission values from three groups, mostly of simple oxides on GaN. A change of insulator within one group's values was 0.63 eV off, against 1.03 eV for predicting no change, but among the metal oxides alone it was hardly better than predicting no change. Barriers for electrons failed the same check (1.6 eV off, no better than no change), and oxynitrides, the interface's own dipole and the other properties are unchecked.", "properties": {"barrier for holes": {"bar": "missed, with an error in a change of 0.63 eV, where 0.5 was allowed and predicting no change gives 1.03", "least_change_taken_as_resolved": "0.65 eV"}}, "failed": {"barrier for electrons": "an error in a change of 1.63 eV, against a bar of 0.50 and 1.60 for predicting no change"}}, "known_limit": "Against 12 measured cases on GaN and SiC, ten of this method's conduction edges were within about 0.8 eV, as often high as low. MgO's was about 3 eV too low, and that of an oxide of Al and Ti 1.5 eV too high. So a change in the barrier for electrons between insulators was no better than predicting none.", "caveats": ["By our own rule, a cell is partly crystallised if its cations' strongest Bragg peak is over half a perfect crystal's. Glassy ones have 0.15 to 0.4 of it, and some lie between.", "The hybrid's gaps of these glasses can miss those of real films by about 2 eV either way. Silica's is 9.9 eV against a measured 8.9 (Afanas'ev and Stesmans, 2000), and MgO's barriers on GaN are 2.3 eV for holes and 0.1 for electrons, against a measured 1.2 and 2.8 (Supardan and colleagues, 2019)."], "quench_ps": 14.4, "partly_crystallised": false, "strongest_bragg_peak_of_the_cations": 0.273, "barriers_ev": {"electrons": 0.841, "holes": 1.858}, "r2scan_gap_at_one_k_point_ev": 1.588, "largest_force_left_ev_angstrom": 0.091, "structure_from_learned_potential": {"lattice_angstrom": [[9.228, 5.328, 0.0], [-9.228, 5.328, 0.0], [0.0, 0.0, 46.553]], "sites_fractional": [["Si", 0.9999, 0.4976, 0.5793], ["Si", 0.1637, 0.8329, 0.5887], ["Si", 0.9979, 0.9991, 0.5888], ["Si", 0.1679, 0.3408, 0.5892], ["Si", 0.3401, 0.6658, 0.5894], ["Si", 0.331, 0.1633, 0.59], ["Si", 0.4988, 0.4983, 0.5883], ["Si", 0.6675, 0.8334, 0.5903], ["Si", 0.4971, 0.0014, 0.5896], ["Si", 0.6649, 0.3291, 0.5902], ["Si", 0.8374, 0.6628, 0.5896], ["Si", 0.8331, 0.1687, 0.5902], ["C", 0.1697, 0.6667, 0.5764], ["C", 0.3302, 0.998, 0.5751], ["C", 0.1669, 0.1692, 0.5763], ["C", 0.3357, 0.5015, 0.5743], ["C", 0.5015, 0.8352, 0.576], ["C", 0.499, 0.331, 0.5762], ["C", 0.6691, 0.6664, 0.5765], ["C", 0.831, 0.0001, 0.576], ["C", 0.6652, 0.1652, 0.5757], ["C", 0.8312, 0.4956, 0.5743], ["C", 0.9993, 0.8317, 0.5749], ["C", 0.9988, 0.3307, 0.5738], ["Si", 0.1685, 0.6678, 0.534], ["Si", 0.3327, 0.0002, 0.5348], ["Si", 0.1672, 0.1673, 0.5353], ["Si", 0.3342, 0.5002, 0.5344], ["Si", 0.5011, 0.834, 0.5351], ["Si", 0.4993, 0.3323, 0.5352], ["Si", 0.6673, 0.6674, 0.5352], ["Si", 0.832, 0.9996, 0.5352], ["Si", 0.666, 0.1659, 0.5352], ["Si", 0.8317, 0.4988, 0.5336], ["Si", 0.9999, 0.8336, 0.5347], ["Si", 0.9993, 0.3315, 0.5334], ["C", 0.1667, 0.5, 0.5212], ["C", 0.3333, 0.8333, 0.5212], ["C", 0.1667, 1.0, 0.5212], ["C", 0.3333, 0.3333, 0.5212], ["C", 0.5, 0.6667, 0.5212], ["C", 0.5, 0.1667, 0.5212], ["C", 0.6667, 0.5, 0.5212], ["C", 0.8333, 0.8333, 0.5212], ["C", 0.6667, 1.0, 0.5212], ["C", 0.8333, 0.3333, 0.5212], ["C", 0.0, 0.6667, 0.5212], ["C", 0.0, 0.1667, 0.5212], ["Si", 0.1667, 0.5, 0.4805], ["Si", 0.3333, 0.8333, 0.4805], ["Si", 0.1667, 1.0, 0.4805], ["Si", 0.3333, 0.3333, 0.4805], ["Si", 0.5, 0.6667, 0.4805], ["Si", 0.5, 0.1667, 0.4805], ["Si", 0.6667, 0.5, 0.4805], ["Si", 0.8333, 0.8333, 0.4805], ["Si", 0.6667, 1.0, 0.4805], ["Si", 0.8333, 0.3333, 0.4805], ["Si", 0.0, 0.6667, 0.4805], ["Si", 0.0, 0.1667, 0.4805], ["C", 0.1667, 0.6667, 0.4669], ["C", 0.3333, 0.0, 0.4669], ["C", 0.1667, 0.1667, 0.4669], ["C", 0.3333, 0.5, 0.4669], ["C", 0.5, 0.8333, 0.4669], ["C", 0.5, 0.3333, 0.4669], ["C", 0.6667, 0.6667, 0.4669], ["C", 0.8333, 0.0, 0.4669], ["C", 0.6667, 0.1667, 0.4669], ["C", 0.8333, 0.5, 0.4669], ["C", 0.0, 0.8333, 0.4669], ["C", 0.0, 0.3333, 0.4669], ["Si", 0.1667, 0.6667, 0.4264], ["Si", 0.3333, 0.0, 0.4264], ["Si", 0.1667, 0.1667, 0.4264], ["Si", 0.3333, 0.5, 0.4264], ["Si", 0.5, 0.8333, 0.4264], ["Si", 0.5, 0.3333, 0.4264], ["Si", 0.6667, 0.6667, 0.4264], ["Si", 0.8333, 0.0, 0.4264], ["Si", 0.6667, 0.1667, 0.4264], ["Si", 0.8333, 0.5, 0.4264], ["Si", 0.0, 0.8333, 0.4264], ["Si", 0.0, 0.3333, 0.4264], ["C", 1.0, 0.5, 0.413], ["C", 0.1667, 0.8333, 0.413], ["C", 0.0, 0.0, 0.413], ["C", 0.1667, 0.3333, 0.413], ["C", 0.3333, 0.6667, 0.413], ["C", 0.3333, 0.1667, 0.413], ["C", 0.5, 0.5, 0.413], ["C", 0.6667, 0.8333, 0.413], ["C", 0.5, 1.0, 0.413], ["C", 0.6667, 0.3333, 0.413], ["C", 0.8333, 0.6667, 0.413], ["C", 0.8333, 0.1667, 0.413], ["Si", 1.0, 0.5, 0.3723], ["Si", 0.1667, 0.8333, 0.3723], ["Si", 0.0, 0.0, 0.3723], ["Si", 0.1667, 0.3333, 0.3723], ["Si", 0.3333, 0.6667, 0.3723], ["Si", 0.3333, 0.1667, 0.3723], ["Si", 0.5, 0.5, 0.3723], ["Si", 0.6667, 0.8333, 0.3723], ["Si", 0.5, 1.0, 0.3723], ["Si", 0.6667, 0.3333, 0.3723], ["Si", 0.8333, 0.6667, 0.3723], ["Si", 0.8333, 0.1667, 0.3723], ["C", 0.1667, 0.6667, 0.3588], ["C", 0.3333, 0.0, 0.3588], ["C", 0.1667, 0.1667, 0.3588], ["C", 0.3333, 0.5, 0.3588], ["C", 0.5, 0.8333, 0.3588], ["C", 0.5, 0.3333, 0.3588], ["C", 0.6667, 0.6667, 0.3588], ["C", 0.8333, 0.0, 0.3588], ["C", 0.6667, 0.1667, 0.3588], ["C", 0.8333, 0.5, 0.3588], ["C", 0.0, 0.8333, 0.3588], ["C", 0.0, 0.3333, 0.3588], ["H", 0.1667, 0.6667, 0.3358], ["H", 0.3333, 0.0, 0.3358], ["H", 0.1667, 0.1667, 0.3358], ["H", 0.3333, 0.5, 0.3358], ["H", 0.5, 0.8333, 0.3358], ["H", 0.5, 0.3333, 0.3358], ["H", 0.6667, 0.6667, 0.3358], ["H", 0.8333, 0.0, 0.3358], ["H", 0.6667, 0.1667, 0.3358], ["H", 0.8333, 0.5, 0.3358], ["H", 0.0, 0.8333, 0.3358], ["H", 0.0, 0.3333, 0.3358], ["Si", 0.0066, 0.5052, 0.9995], ["Si", 0.1643, 0.8301, 0.9992], ["Si", 0.0007, 0.9985, 0.9977], ["Si", 0.1633, 0.3321, 0.0001], ["Si", 0.3312, 0.6711, 0.999], ["Si", 0.3341, 0.174, 0.0003], ["Si", 0.5006, 0.5024, 0.9991], ["Si", 0.6686, 0.838, 0.9973], ["Si", 0.4981, 0.0002, 0.01], ["Si", 0.6605, 0.3336, 0.9995], ["Si", 0.8324, 0.6639, 0.9982], ["Si", 0.8319, 0.17, 0.9985], ["C", 0.1685, 0.6701, 0.0144], ["C", 0.3304, 0.0018, 0.0132], ["C", 0.1651, 0.1662, 0.0134], ["C", 0.3324, 0.5027, 0.0122], ["C", 0.5011, 0.8335, 0.0137], ["C", 0.4994, 0.337, 0.0143], ["C", 0.6666, 0.6702, 0.0122], ["C", 0.8342, 0.003, 0.0119], ["C", 0.6656, 0.1691, 0.0139], ["C", 0.8325, 0.4969, 0.0126], ["C", 0.9997, 0.8326, 0.0126], ["C", 0.998, 0.3341, 0.0133], ["Si", 0.1663, 0.6667, 0.0542], ["Si", 0.3315, 0.0001, 0.0549], ["Si", 0.1659, 0.1665, 0.0538], ["Si", 0.333, 0.5003, 0.0534], ["Si", 0.5005, 0.8321, 0.0548], ["Si", 0.5002, 0.335, 0.0543], ["Si", 0.6672, 0.6677, 0.0531], ["Si", 0.8341, 0.0003, 0.053], ["Si", 0.6679, 0.1683, 0.055], ["Si", 0.8332, 0.4997, 0.0534], ["Si", 0.9994, 0.8327, 0.0533], ["Si", 0.9996, 0.3332, 0.0537], ["C", 0.1667, 0.5, 0.0675], ["C", 0.3333, 0.8333, 0.0675], ["C", 0.1667, 1.0, 0.0675], ["C", 0.3333, 0.3333, 0.0675], ["C", 0.5, 0.6667, 0.0675], ["C", 0.5, 0.1667, 0.0675], ["C", 0.6667, 0.5, 0.0675], ["C", 0.8333, 0.8333, 0.0675], ["C", 0.6667, 1.0, 0.0675], ["C", 0.8333, 0.3333, 0.0675], ["C", 0.0, 0.6667, 0.0675], ["C", 0.0, 0.1667, 0.0675], ["Si", 0.1667, 0.5, 0.1082], ["Si", 0.3333, 0.8333, 0.1082], ["Si", 0.1667, 1.0, 0.1082], ["Si", 0.3333, 0.3333, 0.1082], ["Si", 0.5, 0.6667, 0.1082], ["Si", 0.5, 0.1667, 0.1082], ["Si", 0.6667, 0.5, 0.1082], ["Si", 0.8333, 0.8333, 0.1082], ["Si", 0.6667, 1.0, 0.1082], ["Si", 0.8333, 0.3333, 0.1082], ["Si", 0.0, 0.6667, 0.1082], ["Si", 0.0, 0.1667, 0.1082], ["C", 0.1667, 0.6667, 0.1217], ["C", 0.3333, 0.0, 0.1217], ["C", 0.1667, 0.1667, 0.1217], ["C", 0.3333, 0.5, 0.1217], ["C", 0.5, 0.8333, 0.1217], ["C", 0.5, 0.3333, 0.1217], ["C", 0.6667, 0.6667, 0.1217], ["C", 0.8333, 0.0, 0.1217], ["C", 0.6667, 0.1667, 0.1217], ["C", 0.8333, 0.5, 0.1217], ["C", 0.0, 0.8333, 0.1217], ["C", 0.0, 0.3333, 0.1217], ["Si", 0.1667, 0.6667, 0.1623], ["Si", 0.3333, 0.0, 0.1623], ["Si", 0.1667, 0.1667, 0.1623], ["Si", 0.3333, 0.5, 0.1623], ["Si", 0.5, 0.8333, 0.1623], ["Si", 0.5, 0.3333, 0.1623], ["Si", 0.6667, 0.6667, 0.1623], ["Si", 0.8333, 0.0, 0.1623], ["Si", 0.6667, 0.1667, 0.1623], ["Si", 0.8333, 0.5, 0.1623], ["Si", 0.0, 0.8333, 0.1623], ["Si", 0.0, 0.3333, 0.1623], ["C", 1.0, 0.5, 0.1757], ["C", 0.1667, 0.8333, 0.1757], ["C", 0.0, 0.0, 0.1757], ["C", 0.1667, 0.3333, 0.1757], ["C", 0.3333, 0.6667, 0.1757], ["C", 0.3333, 0.1667, 0.1757], ["C", 0.5, 0.5, 0.1757], ["C", 0.6667, 0.8333, 0.1757], ["C", 0.5, 1.0, 0.1757], ["C", 0.6667, 0.3333, 0.1757], ["C", 0.8333, 0.6667, 0.1757], ["C", 0.8333, 0.1667, 0.1757], ["Si", 1.0, 0.5, 0.2163], ["Si", 0.1667, 0.8333, 0.2163], ["Si", 0.0, 0.0, 0.2163], ["Si", 0.1667, 0.3333, 0.2163], ["Si", 0.3333, 0.6667, 0.2163], ["Si", 0.3333, 0.1667, 0.2163], ["Si", 0.5, 0.5, 0.2163], ["Si", 0.6667, 0.8333, 0.2163], ["Si", 0.5, 1.0, 0.2163], ["Si", 0.6667, 0.3333, 0.2163], ["Si", 0.8333, 0.6667, 0.2163], ["Si", 0.8333, 0.1667, 0.2163], ["C", 0.1667, 0.6667, 0.2299], ["C", 0.3333, 0.0, 0.2299], ["C", 0.1667, 0.1667, 0.2299], ["C", 0.3333, 0.5, 0.2299], ["C", 0.5, 0.8333, 0.2299], ["C", 0.5, 0.3333, 0.2299], ["C", 0.6667, 0.6667, 0.2299], ["C", 0.8333, 0.0, 0.2299], ["C", 0.6667, 0.1667, 0.2299], ["C", 0.8333, 0.5, 0.2299], ["C", 0.0, 0.8333, 0.2299], ["C", 0.0, 0.3333, 0.2299], ["H", 0.1667, 0.6667, 0.2529], ["H", 0.3333, 0.0, 0.2529], ["H", 0.1667, 0.1667, 0.2529], ["H", 0.3333, 0.5, 0.2529], ["H", 0.5, 0.8333, 0.2529], ["H", 0.5, 0.3333, 0.2529], ["H", 0.6667, 0.6667, 0.2529], ["H", 0.8333, 0.0, 0.2529], ["H", 0.6667, 0.1667, 0.2529], ["H", 0.8333, 0.5, 0.2529], ["H", 0.0, 0.8333, 0.2529], ["H", 0.0, 0.3333, 0.2529], ["O", 0.4209, 0.6454, 0.6807], ["Sr", 0.2784, 0.3722, 0.861], ["Sr", 0.5331, 0.0326, 0.9423], ["O", 0.6332, 0.3118, 0.9646], ["O", 0.9384, 0.0917, 0.6921], ["O", 0.6562, 0.822, 0.6268], ["O", 0.3431, 0.9398, 0.7316], ["O", 0.9029, 0.6138, 0.6893], ["Ti", 0.318, 0.4926, 0.7076], ["Ti", 0.1748, 0.5361, 0.8161], ["O", 0.2876, 0.7305, 0.8127], ["O", 0.0378, 0.5245, 0.9652], ["O", 0.6734, 0.3359, 0.6247], ["Ti", 0.9189, 0.5179, 0.7795], ["Ti", 0.5525, 0.4258, 0.7545], ["Sr", 0.8281, 0.7081, 0.9189], ["O", 0.7622, 0.3819, 0.864], ["Sr", 0.5101, 0.3429, 0.6593], ["O", 0.1296, 0.8889, 0.8395], ["O", 0.4438, 0.2373, 0.7624], ["O", 0.9899, 0.9907, 0.6229], ["Sr", 0.2454, 0.9182, 0.785], ["O", 0.8076, 0.1773, 0.8114], ["O", 0.5861, 0.5208, 0.7879], ["Sr", 0.4451, 0.6456, 0.7771], ["O", 0.4456, 0.1742, 0.9167], ["O", 0.6577, 0.8475, 0.9625], ["O", 0.5159, 0.0424, 0.7955], ["O", 0.3104, 0.3422, 0.6884], ["O", 0.0051, 0.9942, 0.963], ["Sr", 0.0369, 0.208, 0.7882], ["O", 0.2195, 0.5484, 0.9175], ["Ti", 0.5043, 0.6545, 0.646], ["O", 0.4736, 0.182, 0.8571], ["O", 0.6113, 0.9569, 0.7128], ["O", 0.6549, 0.6269, 0.6721], ["Ti", 0.7253, 0.576, 0.7036], ["Sr", 0.4822, 0.6605, 0.9281], ["O", 0.6921, 0.8329, 0.8991], ["O", 0.4944, 0.6184, 0.8637], ["O", 0.81, 0.1768, 0.9641], ["O", 0.052, 0.4565, 0.784], ["Sr", 0.9052, 0.444, 0.6482], ["Sr", 0.1919, 0.0083, 0.9295], ["O", 0.3398, 0.697, 0.9647], ["Sr", 0.921, 0.8159, 0.6579], ["O", 0.8024, 0.2676, 0.6884], ["Sr", 0.0999, 0.6549, 0.7198], ["Sr", 0.6749, 0.0368, 0.6595], ["O", 0.2044, 0.0074, 0.6739], ["O", 0.3364, 0.6748, 0.7309], ["O", 0.6822, 0.8811, 0.7838], ["Ti", 0.0146, 0.9556, 0.8544], ["Ti", 0.4207, 0.8494, 0.711], ["O", 0.4897, 0.5009, 0.6239], ["Sr", 0.8577, 0.0345, 0.9306], ["Sr", 0.1254, 0.1892, 0.6537], ["O", 0.7235, 0.6664, 0.736], ["Sr", 0.9755, 0.617, 0.86], ["O", 0.4829, 0.0062, 0.6245], ["Sr", 0.2449, 0.1233, 0.7252], ["Sr", 0.6207, 0.3147, 0.8147], ["O", 0.1507, 0.3209, 0.9653], ["Sr", 0.8317, 0.7527, 0.7905], ["Ti", 0.1786, 0.3694, 0.9278], ["O", 0.3971, 0.4576, 0.7404], ["O", 0.3439, 0.1823, 0.9656], ["Ti", 0.9382, 0.2493, 0.7079], ["O", 0.5977, 0.3873, 0.7114], ["O", 0.8777, 0.1929, 0.7436], ["O", 0.0926, 0.473, 0.8508], ["O", 0.3729, 0.8826, 0.6741], ["O", 0.0506, 0.0123, 0.7619], ["O", 0.8446, 0.19, 0.6244], ["Sr", 0.371, 0.9145, 0.8585], ["O", 0.8207, 0.8089, 0.8442], ["O", 0.3299, 0.1497, 0.6255], ["Ti", 0.6489, 0.7889, 0.8619], ["O", 0.0183, 0.6963, 0.7641], ["O", 0.1145, 0.4285, 0.7051], ["O", 0.0233, 0.6517, 0.9133], ["O", 0.0571, 0.1335, 0.8418], ["Ti", 0.4889, 0.3369, 0.9383], ["Ti", 0.1833, 0.6934, 0.9352], ["O", 0.2747, 0.4454, 0.8105], ["O", 0.4991, 0.4907, 0.9639], ["O", 0.1644, 0.8277, 0.6243], ["O", 0.3413, 0.3647, 0.916], ["O", 0.1808, 0.8326, 0.9642], ["O", 0.7431, 0.4082, 0.7622], ["O", 0.0091, 0.9408, 0.8928], ["O", 0.8559, 0.6424, 0.623], ["O", 0.16, 0.3689, 0.6224], ["O", 0.609, 0.9276, 0.8454], ["Sr", 0.8796, 0.2254, 0.8622], ["O", 0.829, 0.649, 0.9644], ["Ti", 0.3022, 0.9642, 0.648], ["Ti", 0.6521, 0.0026, 0.8073], ["Sr", 0.6252, 0.1716, 0.7397], ["O", 0.3638, 0.6671, 0.6241], ["O", 0.0315, 0.2542, 0.9052], ["O", 0.3237, 0.8448, 0.9139], ["Ti", 0.6026, 0.266, 0.8861], ["Sr", 0.8483, 0.396, 0.9338], ["Sr", 0.8126, 0.9346, 0.7353], ["O", 0.6833, 0.1605, 0.9013], ["O", 0.6415, 0.4376, 0.9121], ["O", 0.8677, 0.5558, 0.813]]}, "structure_after_r2scan": {"lattice_angstrom": [[9.228, 5.328, 0.0], [-9.228, 5.328, 0.0], [0.0, 0.0, 46.553]], "sites_fractional": [["Si", 0.0005, 0.4985, 0.5791], ["Si", 0.1654, 0.8335, 0.5888], ["Si", 0.9984, 0.999, 0.5895], ["Si", 0.167, 0.3411, 0.5895], ["Si", 0.3407, 0.6659, 0.5893], ["Si", 0.3331, 0.164, 0.59], ["Si", 0.4997, 0.4987, 0.5883], ["Si", 0.6678, 0.8325, 0.5899], ["Si", 0.4994, 0.0021, 0.5891], ["Si", 0.6678, 0.3295, 0.5899], ["Si", 0.8384, 0.6629, 0.5896], ["Si", 0.833, 0.1675, 0.5899], ["C", 0.1706, 0.6672, 0.5764], ["C", 0.3317, 0.9984, 0.5751], ["C", 0.1675, 0.1694, 0.5768], ["C", 0.3356, 0.5008, 0.5745], ["C", 0.5021, 0.835, 0.5759], ["C", 0.5008, 0.3318, 0.5764], ["C", 0.6696, 0.6659, 0.5764], ["C", 0.8321, 0.9996, 0.576], ["C", 0.6665, 0.1654, 0.5752], ["C", 0.8323, 0.4964, 0.574], ["C", 0.0006, 0.8325, 0.5752], ["C", 0.9989, 0.3313, 0.5738], ["Si", 0.1685, 0.6678, 0.5339], ["Si", 0.3327, 0.0003, 0.5348], ["Si", 0.1674, 0.1674, 0.5356], ["Si", 0.3342, 0.5, 0.5346], ["Si", 0.5012, 0.8338, 0.5351], ["Si", 0.4996, 0.3324, 0.5353], ["Si", 0.6676, 0.6673, 0.5353], ["Si", 0.8321, 0.9994, 0.5353], ["Si", 0.6662, 0.1659, 0.535], ["Si", 0.8319, 0.4987, 0.5335], ["Si", 0.0001, 0.8339, 0.5349], ["Si", 0.9991, 0.3316, 0.5335], ["C", 0.1667, 0.5, 0.5212], ["C", 0.3333, 0.8333, 0.5212], ["C", 0.1667, 1.0, 0.5212], ["C", 0.3333, 0.3333, 0.5212], ["C", 0.5, 0.6667, 0.5212], ["C", 0.5, 0.1667, 0.5212], ["C", 0.6667, 0.5, 0.5212], ["C", 0.8333, 0.8333, 0.5212], ["C", 0.6667, 1.0, 0.5212], ["C", 0.8333, 0.3333, 0.5212], ["C", 0.0, 0.6667, 0.5212], ["C", 0.0, 0.1667, 0.5212], ["Si", 0.1667, 0.5, 0.4805], ["Si", 0.3333, 0.8333, 0.4805], ["Si", 0.1667, 1.0, 0.4805], ["Si", 0.3333, 0.3333, 0.4805], ["Si", 0.5, 0.6667, 0.4805], ["Si", 0.5, 0.1667, 0.4805], ["Si", 0.6667, 0.5, 0.4805], ["Si", 0.8333, 0.8333, 0.4805], ["Si", 0.6667, 1.0, 0.4805], ["Si", 0.8333, 0.3333, 0.4805], ["Si", 0.0, 0.6667, 0.4805], ["Si", 0.0, 0.1667, 0.4805], ["C", 0.1667, 0.6667, 0.4669], ["C", 0.3333, 0.0, 0.4669], ["C", 0.1667, 0.1667, 0.4669], ["C", 0.3333, 0.5, 0.4669], ["C", 0.5, 0.8333, 0.4669], ["C", 0.5, 0.3333, 0.4669], ["C", 0.6667, 0.6667, 0.4669], ["C", 0.8333, 0.0, 0.4669], ["C", 0.6667, 0.1667, 0.4669], ["C", 0.8333, 0.5, 0.4669], ["C", 0.0, 0.8333, 0.4669], ["C", 0.0, 0.3333, 0.4669], ["Si", 0.1667, 0.6667, 0.4264], ["Si", 0.3333, 0.0, 0.4264], ["Si", 0.1667, 0.1667, 0.4264], ["Si", 0.3333, 0.5, 0.4264], ["Si", 0.5, 0.8333, 0.4264], ["Si", 0.5, 0.3333, 0.4264], ["Si", 0.6667, 0.6667, 0.4264], ["Si", 0.8333, 0.0, 0.4264], ["Si", 0.6667, 0.1667, 0.4264], ["Si", 0.8333, 0.5, 0.4264], ["Si", 0.0, 0.8333, 0.4264], ["Si", 0.0, 0.3333, 0.4264], ["C", 1.0, 0.5, 0.413], ["C", 0.1667, 0.8333, 0.413], ["C", 0.0, 0.0, 0.413], ["C", 0.1667, 0.3333, 0.413], ["C", 0.3333, 0.6667, 0.413], ["C", 0.3333, 0.1667, 0.413], ["C", 0.5, 0.5, 0.413], ["C", 0.6667, 0.8333, 0.413], ["C", 0.5, 1.0, 0.413], ["C", 0.6667, 0.3333, 0.413], ["C", 0.8333, 0.6667, 0.413], ["C", 0.8333, 0.1667, 0.413], ["Si", 1.0, 0.5, 0.3723], ["Si", 0.1667, 0.8333, 0.3723], ["Si", 0.0, 0.0, 0.3723], ["Si", 0.1667, 0.3333, 0.3723], ["Si", 0.3333, 0.6667, 0.3723], ["Si", 0.3333, 0.1667, 0.3723], ["Si", 0.5, 0.5, 0.3723], ["Si", 0.6667, 0.8333, 0.3723], ["Si", 0.5, 1.0, 0.3723], ["Si", 0.6667, 0.3333, 0.3723], ["Si", 0.8333, 0.6667, 0.3723], ["Si", 0.8333, 0.1667, 0.3723], ["C", 0.1667, 0.6667, 0.3588], ["C", 0.3333, 0.0, 0.3588], ["C", 0.1667, 0.1667, 0.3588], ["C", 0.3333, 0.5, 0.3588], ["C", 0.5, 0.8333, 0.3588], ["C", 0.5, 0.3333, 0.3588], ["C", 0.6667, 0.6667, 0.3588], ["C", 0.8333, 0.0, 0.3588], ["C", 0.6667, 0.1667, 0.3588], ["C", 0.8333, 0.5, 0.3588], ["C", 0.0, 0.8333, 0.3588], ["C", 0.0, 0.3333, 0.3588], ["H", 0.1667, 0.6667, 0.3358], ["H", 0.3333, 0.0, 0.3358], ["H", 0.1667, 0.1667, 0.3358], ["H", 0.3333, 0.5, 0.3358], ["H", 0.5, 0.8333, 0.3358], ["H", 0.5, 0.3333, 0.3358], ["H", 0.6667, 0.6667, 0.3358], ["H", 0.8333, 0.0, 0.3358], ["H", 0.6667, 0.1667, 0.3358], ["H", 0.8333, 0.5, 0.3358], ["H", 0.0, 0.8333, 0.3358], ["H", 0.0, 0.3333, 0.3358], ["Si", 0.0046, 0.5034, 0.9994], ["Si", 0.1636, 0.8282, 0.9994], ["Si", 0.0017, 0.9988, 0.9982], ["Si", 0.1642, 0.3323, 0.0001], ["Si", 0.3304, 0.6693, 0.9996], ["Si", 0.3339, 0.1717, 0.0007], ["Si", 0.4997, 0.4993, 0.9992], ["Si", 0.6667, 0.8356, 0.9979], ["Si", 0.498, 0.9992, 0.0105], ["Si", 0.661, 0.3324, 0.9993], ["Si", 0.8318, 0.6654, 0.9981], ["Si", 0.8312, 0.1661, 0.9985], ["C", 0.167, 0.6677, 0.0144], ["C", 0.33, 0.9999, 0.0134], ["C", 0.1658, 0.1665, 0.0135], ["C", 0.3328, 0.5017, 0.0124], ["C", 0.4999, 0.8327, 0.0141], ["C", 0.4997, 0.3351, 0.0143], ["C", 0.6651, 0.6681, 0.0123], ["C", 0.8338, 0.0005, 0.0121], ["C", 0.6657, 0.1677, 0.0138], ["C", 0.8321, 0.4974, 0.0122], ["C", 0.9998, 0.8322, 0.0128], ["C", 0.9975, 0.3325, 0.013], ["Si", 0.1658, 0.6661, 0.0542], ["Si", 0.3314, 0.9997, 0.055], ["Si", 0.1662, 0.1668, 0.0538], ["Si", 0.333, 0.5001, 0.0534], ["Si", 0.5002, 0.8319, 0.055], ["Si", 0.5003, 0.3347, 0.0542], ["Si", 0.6669, 0.6672, 0.0531], ["Si", 0.8342, 0.9999, 0.053], ["Si", 0.6679, 0.168, 0.055], ["Si", 0.833, 0.4998, 0.0531], ["Si", 0.9993, 0.8324, 0.0533], ["Si", 0.9995, 0.3328, 0.0535], ["C", 0.1667, 0.5, 0.0675], ["C", 0.3333, 0.8333, 0.0675], ["C", 0.1667, 1.0, 0.0675], ["C", 0.3333, 0.3333, 0.0675], ["C", 0.5, 0.6667, 0.0675], ["C", 0.5, 0.1667, 0.0675], ["C", 0.6667, 0.5, 0.0675], ["C", 0.8333, 0.8333, 0.0675], ["C", 0.6667, 1.0, 0.0675], ["C", 0.8333, 0.3333, 0.0675], ["C", 0.0, 0.6667, 0.0675], ["C", 0.0, 0.1667, 0.0675], ["Si", 0.1667, 0.5, 0.1082], ["Si", 0.3333, 0.8333, 0.1082], ["Si", 0.1667, 1.0, 0.1082], ["Si", 0.3333, 0.3333, 0.1082], ["Si", 0.5, 0.6667, 0.1082], ["Si", 0.5, 0.1667, 0.1082], ["Si", 0.6667, 0.5, 0.1082], ["Si", 0.8333, 0.8333, 0.1082], ["Si", 0.6667, 1.0, 0.1082], ["Si", 0.8333, 0.3333, 0.1082], ["Si", 0.0, 0.6667, 0.1082], ["Si", 0.0, 0.1667, 0.1082], ["C", 0.1667, 0.6667, 0.1217], ["C", 0.3333, 0.0, 0.1217], ["C", 0.1667, 0.1667, 0.1217], ["C", 0.3333, 0.5, 0.1217], ["C", 0.5, 0.8333, 0.1217], ["C", 0.5, 0.3333, 0.1217], ["C", 0.6667, 0.6667, 0.1217], ["C", 0.8333, 0.0, 0.1217], ["C", 0.6667, 0.1667, 0.1217], ["C", 0.8333, 0.5, 0.1217], ["C", 0.0, 0.8333, 0.1217], ["C", 0.0, 0.3333, 0.1217], ["Si", 0.1667, 0.6667, 0.1623], ["Si", 0.3333, 0.0, 0.1623], ["Si", 0.1667, 0.1667, 0.1623], ["Si", 0.3333, 0.5, 0.1623], ["Si", 0.5, 0.8333, 0.1623], ["Si", 0.5, 0.3333, 0.1623], ["Si", 0.6667, 0.6667, 0.1623], ["Si", 0.8333, 0.0, 0.1623], ["Si", 0.6667, 0.1667, 0.1623], ["Si", 0.8333, 0.5, 0.1623], ["Si", 0.0, 0.8333, 0.1623], ["Si", 0.0, 0.3333, 0.1623], ["C", 1.0, 0.5, 0.1757], ["C", 0.1667, 0.8333, 0.1757], ["C", 0.0, 0.0, 0.1757], ["C", 0.1667, 0.3333, 0.1757], ["C", 0.3333, 0.6667, 0.1757], ["C", 0.3333, 0.1667, 0.1757], ["C", 0.5, 0.5, 0.1757], ["C", 0.6667, 0.8333, 0.1757], ["C", 0.5, 1.0, 0.1757], ["C", 0.6667, 0.3333, 0.1757], ["C", 0.8333, 0.6667, 0.1757], ["C", 0.8333, 0.1667, 0.1757], ["Si", 1.0, 0.5, 0.2163], ["Si", 0.1667, 0.8333, 0.2163], ["Si", 0.0, 0.0, 0.2163], ["Si", 0.1667, 0.3333, 0.2163], ["Si", 0.3333, 0.6667, 0.2163], ["Si", 0.3333, 0.1667, 0.2163], ["Si", 0.5, 0.5, 0.2163], ["Si", 0.6667, 0.8333, 0.2163], ["Si", 0.5, 1.0, 0.2163], ["Si", 0.6667, 0.3333, 0.2163], ["Si", 0.8333, 0.6667, 0.2163], ["Si", 0.8333, 0.1667, 0.2163], ["C", 0.1667, 0.6667, 0.2299], ["C", 0.3333, 0.0, 0.2299], ["C", 0.1667, 0.1667, 0.2299], ["C", 0.3333, 0.5, 0.2299], ["C", 0.5, 0.8333, 0.2299], ["C", 0.5, 0.3333, 0.2299], ["C", 0.6667, 0.6667, 0.2299], ["C", 0.8333, 0.0, 0.2299], ["C", 0.6667, 0.1667, 0.2299], ["C", 0.8333, 0.5, 0.2299], ["C", 0.0, 0.8333, 0.2299], ["C", 0.0, 0.3333, 0.2299], ["H", 0.1667, 0.6667, 0.2529], ["H", 0.3333, 0.0, 0.2529], ["H", 0.1667, 0.1667, 0.2529], ["H", 0.3333, 0.5, 0.2529], ["H", 0.5, 0.8333, 0.2529], ["H", 0.5, 0.3333, 0.2529], ["H", 0.6667, 0.6667, 0.2529], ["H", 0.8333, 0.0, 0.2529], ["H", 0.6667, 0.1667, 0.2529], ["H", 0.8333, 0.5, 0.2529], ["H", 0.0, 0.8333, 0.2529], ["H", 0.0, 0.3333, 0.2529], ["O", 0.4295, 0.6571, 0.6811], ["Sr", 0.3199, 0.3414, 0.8581], ["Sr", 0.5281, 0.0196, 0.9431], ["O", 0.6368, 0.309, 0.9643], ["O", 0.9643, 0.086, 0.6942], ["O", 0.6554, 0.8198, 0.6263], ["O", 0.344, 0.9217, 0.7314], ["O", 0.9154, 0.61, 0.6894], ["Ti", 0.3323, 0.4942, 0.7075], ["Ti", 0.1867, 0.5111, 0.8172], ["O", 0.2947, 0.705, 0.8125], ["O", 0.0317, 0.5211, 0.965], ["O", 0.6814, 0.3356, 0.6244], ["Ti", 0.929, 0.5026, 0.7813], ["Ti", 0.5638, 0.4169, 0.7533], ["Sr", 0.8282, 0.6851, 0.9169], ["O", 0.7786, 0.3751, 0.868], ["Sr", 0.5237, 0.3498, 0.6583], ["O", 0.1477, 0.8802, 0.843], ["O", 0.4588, 0.2274, 0.7605], ["O", 0.9906, 0.9914, 0.6237], ["Sr", 0.2544, 0.8954, 0.787], ["O", 0.809, 0.1608, 0.8121], ["O", 0.5959, 0.5077, 0.7872], ["Sr", 0.4528, 0.6308, 0.7778], ["O", 0.4438, 0.1636, 0.9169], ["O", 0.6501, 0.8432, 0.9633], ["O", 0.5101, 0.0292, 0.803], ["O", 0.3307, 0.3549, 0.6859], ["O", 0.0107, 0.9994, 0.9636], ["Sr", 0.039, 0.1882, 0.7897], ["O", 0.2211, 0.54, 0.9186], ["Ti", 0.5043, 0.6556, 0.6457], ["O", 0.475, 0.2063, 0.8572], ["O", 0.6197, 0.9495, 0.7131], ["O", 0.6645, 0.6297, 0.6733], ["Ti", 0.7382, 0.575, 0.7032], ["Sr", 0.4808, 0.65, 0.9302], ["O", 0.6869, 0.803, 0.899], ["O", 0.5142, 0.5957, 0.858], ["O", 0.8071, 0.1656, 0.9641], ["O", 0.0565, 0.4352, 0.7861], ["Sr", 0.9126, 0.4309, 0.6479], ["Sr", 0.1897, 0.0022, 0.9303], ["O", 0.3388, 0.6944, 0.9652], ["Sr", 0.9397, 0.8145, 0.6578], ["O", 0.8178, 0.2565, 0.6884], ["Sr", 0.1071, 0.645, 0.7213], ["Sr", 0.6777, 0.0288, 0.6587], ["O", 0.2154, 0.0078, 0.6741], ["O", 0.3476, 0.6677, 0.7315], ["O", 0.6836, 0.8694, 0.7842], ["Ti", 0.025, 0.9431, 0.8555], ["Ti", 0.4296, 0.8399, 0.71], ["O", 0.4919, 0.5019, 0.624], ["Sr", 0.8494, 0.0113, 0.9313], ["Sr", 0.1396, 0.19, 0.6535], ["O", 0.7378, 0.6593, 0.7366], ["Sr", 0.0017, 0.6046, 0.8602], ["O", 0.4896, 0.0085, 0.624], ["Sr", 0.2466, 0.1049, 0.7263], ["Sr", 0.628, 0.3058, 0.8139], ["O", 0.1591, 0.3268, 0.9652], ["Sr", 0.8395, 0.7381, 0.7903], ["Ti", 0.1734, 0.3574, 0.9271], ["O", 0.4114, 0.4515, 0.7393], ["O", 0.3448, 0.1755, 0.966], ["Ti", 0.9553, 0.241, 0.7083], ["O", 0.6147, 0.3835, 0.7104], ["O", 0.888, 0.1852, 0.7436], ["O", 0.1008, 0.4486, 0.8514], ["O", 0.395, 0.8976, 0.6738], ["O", 0.053, 0.9949, 0.7629], ["O", 0.8437, 0.1859, 0.6241], ["Sr", 0.3971, 0.9314, 0.8619], ["O", 0.8351, 0.7992, 0.8441], ["O", 0.3355, 0.1516, 0.6255], ["Ti", 0.6587, 0.7703, 0.8611], ["O", 0.0296, 0.6814, 0.7661], ["O", 0.1281, 0.4228, 0.7064], ["O", 0.0238, 0.6363, 0.913], ["O", 0.0684, 0.12, 0.8428], ["Ti", 0.4863, 0.3249, 0.939], ["Ti", 0.1824, 0.6848, 0.9359], ["O", 0.2827, 0.4178, 0.8097], ["O", 0.4966, 0.4822, 0.964], ["O", 0.1692, 0.8298, 0.6246], ["O", 0.3328, 0.3453, 0.9151], ["O", 0.18, 0.8283, 0.9644], ["O", 0.7566, 0.3981, 0.7625], ["O", 0.0078, 0.9339, 0.8939], ["O", 0.856, 0.6404, 0.623], ["O", 0.1553, 0.3676, 0.6229], ["O", 0.6183, 0.9123, 0.8466], ["Sr", 0.8834, 0.2093, 0.8627], ["O", 0.8279, 0.6601, 0.9641], ["Ti", 0.3134, 0.9684, 0.6475], ["Ti", 0.6522, 0.9873, 0.8089], ["Sr", 0.6447, 0.1751, 0.7355], ["O", 0.3645, 0.6679, 0.6242], ["O", 0.0043, 0.2466, 0.9094], ["O", 0.3218, 0.8357, 0.914], ["Ti", 0.6058, 0.2651, 0.8867], ["Sr", 0.8552, 0.3731, 0.9323], ["Sr", 0.8185, 0.9253, 0.736], ["O", 0.6581, 0.1302, 0.8984], ["O", 0.6398, 0.4262, 0.9126], ["O", 0.8741, 0.5405, 0.8144]]}, "definitions": "The barrier for holes is the channel's valence edge less the insulator's, and that for electrons is the insulator's conduction edge less the channel's. By our own rule, the glass's valence edge passes over one filled level for every 20 anions, which in oxides usually puts it 0.2 to 0.7 eV under the highest, and with nitrogen can put it further. Its conduction edge passes over up to as many empty levels that are spread over fewer than ten atoms.", "run_times": ["r²SCAN and HSE06 on the channel's crystal (8 atoms): 8 s on 16 vCPUs (Intel Xeon).", "melt, quench and vibrations of the glass with PET-MAD, 6 runs (103 atoms): 1,849 to 2,406 s each on 4 vCPUs (AMD EPYC).", "r²SCAN relaxation of the glass in the DFT code, 6 runs (103 atoms): 170 to 1,278 s each on 16 vCPUs (AMD EPYC, Intel Xeon).", "levels of the glass in the DFT code, once with HSE06 and twice with dielectric-dependent PBE0, 6 runs (103 atoms): 339 to 687 s each on 16 vCPUs (AMD EPYC, Intel Xeon).", "melt and quench of the insulator on the channel with PET-MAD, 10 runs (276 atoms): 1,218 to 10,679 s each on 16 vCPUs (AMD EPYC).", "r²SCAN relaxation of the stack in the DFT code, 10 runs (372 atoms): 248 to 856 s each on 16 vCPUs (AMD EPYC, Intel Xeon)."]}